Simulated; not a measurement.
{"formula": "Ba2Bi2Si4O13", "space_group": "C2/c", "property": "lattice thermal conductivity", "of": {"temperature_K": 600}, "method": {"name": "the phonons' Boltzmann equation with three-phonon, four-phonon and isotope scattering, and wave-like tunnelling between branches, on forces from r²SCAN", "program": "The DFT code, phono3py 4.13 and FourPhonon 1.3, with our own scripts for the force constants", "known_error": "In our test of r²SCAN near 300 K on 7 crystals with such strongly damped phonons, it was typically a factor of 1.4 from the measured value, and mostly too low."}, "notes": ["The crystal is taken as perfectly ordered, and any mixing of its elements on one kind of site, as in a solid solution, would usually lower the conductivity, and greatly if their masses differ widely.", "The conductivity is a mean over directions, for the perfect lattice as it is at 0 K, whether or not that survives to this temperature.", "The force constants were fitted to the forces in 70 randomly displaced supercells, with Born charges found by perturbation theory with r²SCAN.", "The strongest bonds set the cubic forces' share, which says little of a loosely held atom.", "The carriers' medians are weighted by the heat that each mode carries, and that of the free path needn't be the product of the other two. These medians follow whichever modes still carry the heat, so more scattering can raise them.", "Branches are counted from the lowest at each wavevector.", "The phonons' mesh has 126 wavevectors, and a listed mode's share of the heat is that of all its equivalent wavevectors together. The modes nearest Γ also stand for the longer waves that the mesh misses, so their shares, and those of the lowest frequencies, depend on the mesh. The four-phonon rates are sampled at random, so the lifetime and share of a mode that is scattered mostly that way can be far off.", "Tunnelling between branches is in the conductivity, and is left out of the shares of the heat and of the medians.", "Wavevectors q are in the reciprocal axes of the conventional cell.", "The vibrations are calculated without spin–orbit coupling, which can shift them with such heavy atoms.", "The remaining notes are on the crystal's structure and ground state.", "With spin–orbit coupling a gap in r²SCAN is usually too narrow, so it needn't be nearer the real one than the gap without."], "caution": "Some of these results are doubtful; see the notes after them.", "structure": {"cell": {"a": 13.244, "b": 5.481, "c": 17.111, "beta": 102.69}, "sites": [["Ba", "8f", 0.1763, 0.0057, 0.3273], ["Bi", "8f", 0.1205, 0.0425, 0.0777], ["Si", "8f", 0.061, 0.4435, 0.6793], ["Si", "8f", 0.1318, 0.4673, 0.4516], ["O", "4e", 0, 0.6308, 0.25], ["O", "8f", 0.0248, 0.391, 0.9044], ["O", "8f", 0.1052, 0.2819, 0.1897], ["O", "8f", 0.1083, 0.1783, 0.4555], ["O", "8f", 0.152, 0.2449, 0.6844], ["O", "8f", 0.1694, 0.4073, 0.0381], ["O", "8f", 0.2124, 0.4946, 0.8915]], "relaxed_in": "r²SCAN", "starting_structure": "a guess, made by putting other elements into another crystal's structure, and relaxing or resizing it with learned potentials"}, "values": {"conductivity_W_per_m_K": 1.1, "conductivity_by_axis_W_per_m_K": {"a": 0.98, "b": 1.1, "c": 1.4}, "principal_conductivities_W_per_m_K": [0.93, 1.1, 1.4], "isotopically_pure_conductivity_W_per_m_K": 1.1, "conductivity_in_100_nm_grains_W_per_m_K": 1.1, "conductivity_by_axis_within_one_100_nm_grain_W_per_m_K": {"a": 0.92, "b": 1.1, "c": 1.3}, "frequency_below_which_heat_is_carried_in_100_nm_grains_cm-1": {"50%": 44, "90%": 422}, "percent_of_heat_by_the_lowest_three_branches_in_100_nm_grains": 54, "lattice_thermal_diffusivity_mm2_per_s": 0.45, "isochoric_heat_capacity_MJ_per_m3_K": 2.56, "heat_carriers": {"median_free_path_nm": 7.0, "median_speed_km_per_s": 2.0, "median_lifetime_ps": 3.1, "percent_of_heat_capacity_that_carries_half_the_heat": 0.55}, "frequency_below_which_heat_is_carried_cm-1": {"50%": 40, "90%": 388}, "percent_of_heat_by_frequency_cm-1": {"0 to 100": 76, "100 to 200": 7, "200 to 300": 4, "300 to 400": 3, "400 to 500": 4, "500 to 600": 1, "over 600": 5}, "percent_of_heat_by_branch": {"1": 21, "2": 20, "3": 17, "4": 5, "5": 5, "6": 1, "7 to 126": 31}, "modes_that_carry_the_most_heat": [{"branch": 1, "at": "q = (0, 0, 1/3)", "equivalent_wavevectors": 2, "frequency_cm-1": 19, "speed_km_per_s": 2.8, "lifetime_ps": 20, "percent_of_heat": 4.8}, {"branch": 3, "at": "q = (0, 0, 1/3)", "equivalent_wavevectors": 2, "frequency_cm-1": 32, "speed_km_per_s": 4.5, "lifetime_ps": 6.7, "percent_of_heat": 4.2}, {"branch": 2, "at": "q = (0, 0, 1/3)", "equivalent_wavevectors": 2, "frequency_cm-1": 20, "speed_km_per_s": 3.0, "lifetime_ps": 11, "percent_of_heat": 3.0}, {"branch": 2, "at": "q = (1/3, 0, 0)", "equivalent_wavevectors": 2, "frequency_cm-1": 23, "speed_km_per_s": 2.6, "lifetime_ps": 10, "percent_of_heat": 2.8}, {"branch": 2, "at": "q = (0, 1/7, 1/3)", "equivalent_wavevectors": 4, "frequency_cm-1": 25, "speed_km_per_s": 2.2, "lifetime_ps": 7.6, "percent_of_heat": 2.5}, {"branch": 1, "at": "q = (1/3, 1/7, 0)", "equivalent_wavevectors": 4, "frequency_cm-1": 33, "speed_km_per_s": 2.4, "lifetime_ps": 6.6, "percent_of_heat": 2.5}, {"branch": 2, "at": "q = (1/3, 1/7, 0)", "equivalent_wavevectors": 4, "frequency_cm-1": 34, "speed_km_per_s": 2.5, "lifetime_ps": 5.7, "percent_of_heat": 2.4}, {"branch": 2, "at": "q = (0, 1/7, 0)", "equivalent_wavevectors": 2, "frequency_cm-1": 27, "speed_km_per_s": 2.9, "lifetime_ps": 6.8, "percent_of_heat": 2.4}], "heat_capacity_weighted_anharmonic_linewidth_percent_of_frequency": 5.8, "cubic_forces_at_classical_thermal_displacements_percent_of_harmonic": 20, "four_phonon_percent_of_heat_carrying_phonons_scattering": 23, "tunnelling_percent_of_conductivity": 53}, "ground_state": {"method": "r²SCAN", "program": "dft", "energy_above_hull_meV_per_atom": 0, "magnetic_order": "none"}, "notes_on_the_results": {"notes": ["The direction of the lowest principal value lies 7° from the normal to b and c.", "The conductivity would be 16% higher without four-phonon scattering, and unchanged in the relaxation-time approximation.", "Our own correction for the longest sound waves, which phono3py's mesh samples poorly, gives 8% of the conductivity.", "The grains' walls are taken to scatter every phonon. The conductivity in grains includes 0.60 W/(m K) of tunnelling, which was calculated again with the walls' scattering added to the modes' widths. The values by axis within one grain include tunnelling.", "Tunnelling isn't calculated again for the mean values without four-phonon scattering and with one isotope of each element, but is held at 0.60 W/(m K).", "By the fitted force constants, the lowest optical mode at Γ is 47 cm⁻¹, moving the atoms mostly along a, with 51% of its kinetic energy on Bi, 29% on Ba and 14% on O; and the lowest mode of the waves that double the cell, at the zone-boundary point q = (1, 0, 0), is 26 cm⁻¹, moving the atoms mostly along b, with 49% of its kinetic energy on Bi, 24% on Ba and 21% on O. Under 40 cm⁻¹ the fit can be off by tens of cm⁻¹, and can hide a weak instability. A mode can be low because its atoms are heavy, so these shares needn't show which atom is held most loosely.", "At 600 K its phonons are strongly damped. Heat then also shifts their frequencies, which is left out, and can change the value by a third or more.", "A separate calculation of its harmonic spectrum, by frozen waves, found no imaginary mode at its own wavevectors.", "The remaining notes are on the crystal's structure and ground state.", "The ground state's band edges weren't searched for again with spin–orbit coupling, so its gap with that may be too wide.", "Without spin–orbit coupling, a wide gap in r²SCAN of an oxide of Bi is typically within about 10% of the measured edge of absorption."]}, "run_times": {"this_property": ["Drawing of randomly displaced supercells: 5 s on 4 vCPUs (AMD EPYC).", "r²SCAN single point, 74 runs: from 14 s (210 atoms, 1 k-point) to 1.8 min (210 atoms, 3 k-points) on 16 vCPUs, summing to 48 min.", "r²SCAN DFPT permittivity and Born charges with their ground state (42 atoms, 25 k-points, further k-points of its own for the field's response): 49 s on 16 vCPUs (Intel Xeon).", "phono3py and FourPhonon, phonon Boltzmann transport with three-phonon scattering and randomly sampled four-phonon processes, after a fit of force constants to given forces (42 atoms, 126 three-phonon q-points): 18 min on 16 vCPUs (AMD EPYC).", "Together these used 18 vCPU-hours."]}}